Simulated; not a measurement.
{"formula": "PtIn6Ga2O8", "space_group": "Fm-3m", "property": "band gap", "method": {"name": "HSE06, without phonons or spin–orbit coupling, but for the values that name the coupling", "program": "dft", "known_error": "We have no test on such crystals, and in our tests on nine compounds of Pd, Pt or Ir without moments, none an oxide, fluoride or chloride, HSE06 missed the measured gap by 0.3 eV on average, either way."}, "notes": ["The change that spin–orbit coupling makes to the gap is from HSE06 made self-consistent with it."], "values": {"band_gap_eV": 1.59, "gap_type": "indirect", "valence_top_at": "L", "conduction_bottom_at": "Γ", "least_direct_gap_eV": 1.63, "least_direct_gap_at": "Γ", "band_gap_with_spin_orbit_eV": 1.47, "least_direct_gap_with_spin_orbit_eV": 1.52}, "structure": {"cell": {"a": 10.029}, "sites": [["Pt", "4a", 0, 0, 0], ["In", "24e", 0.2536, 0, 0], ["Ga", "8c", 0.25, 0.25, 0.25], ["O", "32f", 0.3587, 0.3587, 0.3587]], "relaxed_in": "r²SCAN", "starting_structure": "a calculated one from the Materials Project"}, "ground_state": {"method": "r²SCAN", "program": "dft", "energy_above_hull_meV_per_atom": 0, "band_gap_eV": 0.99, "band_gap_with_spin_orbit_eV": 0.88, "magnetic_order": "none"}, "run_times": {"this_property": ["HSE06 single point (17 atoms, 4×4×4 k-mesh): 37 s on 16 vCPUs (Intel Xeon).", "HSE06 single point with band energies (17 atoms, 16 k-points, bands at 1 k-point): 19 s on 16 vCPUs (Intel Xeon).", "HSE06+SOC single point with band energies (17 atoms, 16 k-points, bands at 1 k-point): 2.8 min on 16 vCPUs (AMD EPYC).", "Together these used 59 vCPU-minutes."]}}